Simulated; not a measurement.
{"formula": "Fe3(PO4)2(OH)3", "space_group": "Pbcn", "property": "effective masses", "method": {"name": "r²SCAN+U without spin–orbit coupling or phonons, as the bare bands' conductivity masses, averaged over each edge's carriers at 300 K", "program": "The DFT code and BoltzTraP2 26.3.1"}, "notes": ["A carrier's mass is the harmonic mean over directions.", "The distance to the next band is the least at one k-point, among the states within 0.1 eV of the edge.", "The masses are averaged over magnetic domains.", "The moments are held in their order, which a real crystal may have lost at 300 K. Another order, even of nearly the same energy, can halve or double a heavy mass.", "Values are capped at 50 mₑ. A heavier mass is only rough, and the interpolation's noise can make it far too light.", "These masses can depend strongly on the U, and with the same U two codes differed by a quarter in one of our tests. Real carriers in such a crystal may hop as small polarons, which are left out.", "The remaining notes are on the crystal's structure and ground state.", "In our tests on oxides, the gap in r²SCAN with a U missed measured ones by 0.5 eV on average, and was about as often too wide as too narrow.", "r²SCAN+U can choose the wrong magnetic order, or give one to a crystal that really has none."], "caution": "Some of these results are doubtful; see the notes after them.", "values": {"electron_mass_mₑ": "over 50", "electron_masses_by_direction_mₑ": {"along c": "over 50", "along b": "over 50", "along a": "over 50"}, "electron_density_of_states_mass_mₑ": 35, "effective_density_of_conduction_states_at_300_K_per_cm3": 5.2e+21, "distance_to_the_next_conduction_band_of_its_spin_eV": 0.0, "hole_mass_mₑ": 12, "hole_masses_by_direction_mₑ": {"along c": 5.3, "along a": 30, "along b": 35}, "hole_density_of_states_mass_mₑ": 8.1, "effective_density_of_valence_states_at_300_K_per_cm3": 5.8e+20, "distance_to_the_next_valence_band_of_its_spin_eV": 0.0}, "structure": {"cell": {"a": 8.056, "b": 9.541, "c": 9.746}, "sites": [["Fe", "4a", 0, 0, 0], ["Fe", "8d", 0.1374, 0.4511, 0.1134], ["H", "4c", 0, 0.6521, 0.25], ["H", "8d", 0.1541, 0.1273, 0.1898], ["P", "8d", 0.2139, 0.2905, 0.395], ["O", "4c", 0, 0.5506, 0.25], ["O", "8d", 0.0864, 0.3874, 0.4706], ["O", "8d", 0.1097, 0.1586, 0.9121], ["O", "8d", 0.1508, 0.03, 0.1557], ["O", "8d", 0.1682, 0.2888, 0.2411], ["O", "8d", 0.2015, 0.1402, 0.4547]], "relaxed_in": "r²SCAN+U (U = 2.5 eV on Fe)", "starting_structure": "a calculated one from the Materials Project"}, "ground_state": {"method": "r²SCAN+U", "program": "dft", "energy_above_hull_meV_per_atom": 28, "magnetic_order": "antiferromagnetic"}, "notes_on_the_results": {"notes": ["Electrons: 150 mₑ along c, 390 along b and 700 along a, with a harmonic mean of 280. Their density-of-states mass, with all bands and valleys, is 34.9 mₑ. Two bands of one spin meet at the edge, to within 5 meV.", "The magnetic cell is twice as large as the crystal's primitive cell. That folds the bands, so the next band can be the same one, brought from another wavevector.", "A check of the slopes at some points suggests that the interpolation makes the electrons about 8% too heavy."], "on_the_method": {"known_error": "We have no test on magnets or on bands as narrow as its electrons' and holes', whose masses depend strongly on the functional and the U, and whose real carriers often hop as small polarons."}}, "run_times": {"this_property": ["r²SCAN+U single point with band energies, 13 runs (152 atoms, 32 k-points, spin-polarised): from 86 s (bands at 1 k-point) to 13 min (bands at 80 k-points) on 16 vCPUs, summing to 94 min.", "BoltzTraP2, band interpolation and Boltzmann transport (152 atoms, 86 bands, 201 irreducible k-points): 11 s on 4 vCPUs (AMD EPYC).", "Together these used 25 vCPU-hours."]}}